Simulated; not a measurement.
{"formula": "CsEuMgSe3", "space_group": "Cmcm", "property": "Mössbauer parameters", "of": {"nucleus": "151Eu"}, "method": {"name": "r²SCAN+rVV10", "program": "dft", "known_error": "In our tests its isomer shifts missed 26 measured ones by 1.3 mm/s on average, of a range of 14."}, "notes": ["The parameters are for atoms at rest. Velocities are for the γ ray of 21.54 keV. The coupling is eQVzz, for the ground level's tabulated quadrupole moment Q of +903 mb (Stone, IAEA, INDC(NDS)-0833, 2021).", "The isomer shift is against EuF₃, from the density at the nucleus by a straight line that is fitted to the measured shifts of 26 sites. It spreads the shifts of Eu(II) about half as widely again as they are measured. For Eu(III) it has held only in oxides and a fluoride. Beside Cl and Br, r²SCAN left that ion partly divalent, and its shift 4 mm/s too low. We haven't compared this nucleus's calculated couplings with measured ones.", "Spin–orbit coupling is left out, which can move the gradients at and beside Eu. In our tests it moved some heavy elements' by next to nothing, and Bi's in Bi₂Se₃ by over half.", "The gradients are those of the magnetic state, whose order, uneven filling of the orbitals or slight distortion can give a site a gradient or an asymmetry that the structure's symmetry forbids.", "In a metal, Eu that is really trivalent or of intermediate valence can come out too nearly divalent, with a shift that is several mm/s too low.", "The remaining notes are on the crystal's structure and ground state.", "r²SCAN can make the volume of a compound of divalent Eu 5% too small."], "caution": "The crystal's structure or ground state is in some doubt; see the notes after the results.", "structure": {"cell": {"a": 4.364, "b": 15.508, "c": 11.428}, "sites": [["Cs", "4c", 0, 0.26, 0.25], ["Eu", "4a", 0, 0, 0], ["Mg", "4c", 0, 0.5373, 0.25], ["Se", "4c", 0, 0.9462, 0.25], ["Se", "8f", 0, 0.3801, 0.5576]], "relaxed_in": "r²SCAN+rVV10", "starting_structure": "a calculated one from the Alexandria database"}, "values": {"sites": {"Eu": {"isomer_shift_mm_per_s": -3.5, "quadrupole_coupling_mm_per_s": null}}}, "ground_state": {"method": "r²SCAN+rVV10", "program": "dft", "energy_above_hull_meV_per_atom": 54, "magnetic_order": "antiferromagnetic", "kind_of_order_is_decided_in_this_method": false}, "notes_on_the_results": {"notes": ["At Eu the calculation gives a quadrupole coupling eQVzz of +5.56 mm/s, from Vzz = +4.42 along b and η = 0.06, with Vzz in 10²¹ V/m².", "No quadrupole coupling is given as a value, since the f shell isn't half full, and this calculation can't be relied on for which of its orbitals are filled.", "No hyperfine field is given, since in our tests at Eu and Gd its contact part was 3 to 8 times the whole measured field.", "The remaining notes are on the crystal's structure and ground state.", "The magnetic order is undecided, since the lowest states are too close to rank with confidence.", "r²SCAN puts europium's filled 4f states too high, which often closes a gap. In that functional the crystal's electrons nearly fill whole bands, so the real one may well be a semiconductor.", "r²SCAN+rVV10 can choose the wrong magnetic order in a metal."]}, "run_times": {"this_property": ["r²SCAN+rVV10 single point with electric field gradients, 2 runs (24 atoms, spin-polarised): 2.7 min (144 k-points) and 4.5 min (240 k-points) on 16 vCPUs (Intel Xeon)."]}}